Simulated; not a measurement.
{"step": "CCCCHO* + O* → CCCCO* + OH*", "face": "Mo(110)", "about": "Part of a network of reactions for the thermal atomic layer deposition of Mo on itself. The slab was cut from the crystal at rev-vdW-DF2's lattice (a = 3.149 Å), and is 6.7 Å thick, with its lowest 50% of atoms held. In rev-vdW-DF2's tests of this slab with Cl, CO and an adatom, a finer k-mesh than the energies' moved an energy of adsorption by up to 0.03 eV (1.5%), a wider cell (where the site was the same) by 0.02 eV (0.8%), and more held layers by 0.02 eV (0.9%), where the percentages are of those energies' mean size. ", "method": "Plane-wave PAW DFT in our DFT code. rev-vdW-DF2 made the structures and vibrations, from starts that learned potentials proposed, and r²SCAN+rVV10, optB88-vdW and RPBE are single points on those structures. optB88-vdW is close kin to rev-vdW-DF2, so their agreement shows little, and RPBE has no dispersion, so it binds large fragments too weakly. A star marks what is adsorbed. Each fragment is alone in its cell on a clean face, where a film that grows is crowded and rough. Energies are electronic, with no zero-point energy unless they say so. The slab is Mo64, with its lowest 32 atoms held, in a cell of 1.12 nm² by 25 Å, with a dipole correction. Its k-mesh is 2×2 shifted for structures and 3×3 for energies, which are extrapolated from a Gaussian smearing of 0.2 eV. Each energy had a search for lower electronic states. rev-vdW-DF2's also tested for a magnet, and the other methods have spin only where it found one. Wavenumbers are with the slab held still, so by the reduced mass the stretch of a bond to one of its atoms is too low, by up to about half where that atom is much the lighter. Reactants and products are each at their lowest found, and apart, from runs that aren't among those timed here. Atoms count as bonded within 1.22 times the sum of their covalent radii plus 0.1 Å, and hollows of different stacking aren't told apart.", "search": "The learned potential PET-MAD began 18 scans and 40 guesses with the bonds half made, and refined the lowest, which it also tried at 24 other places. Another learned potential climbed from 32 copies of the lowest tops. DFT tried 2 of the lowest paths, and a lower one may exist. Moves between sites and conformers are taken to be faster than the step. One calculator jumped between all these structures, which is the likely cause of any warning on its trajectory's energy.", "known_errors": ["Against 15 barriers of small molecules on Ru, Rh, Ir and NiAl, derived from measurements (three are those of functionals that match molecular beams, one of them RPBE), the mean absolute error was 0.41 eV (46% of the mean size) in rev-vdW-DF2, 0.50 (55%) in r²SCAN+rVV10, 0.35 (39%) in optB88-vdW and 0.16 (18%) in RPBE. On average rev-vdW-DF2 put the 7 from the gas 0.56 eV (77%) too low, the 5 splittings on the surface 0.29 eV (31%) too low and the 3 recombinations 0.28 eV (22%) too high. In rev-vdW-DF2, 29 differences between them of over 0.2 eV (0.87 on average) were 58% off, and 86% had the right sign. So rev-vdW-DF2 missed our pass mark (0.2 eV and 25%, with differences under 50% off and 85% right in sign). RPBE met it. Trends between faces are barely tested. No measured case had a halogen, a precursor or a large ligand, or was on Mo or a silicide.", "A random 162 steps were searched again on PET-MAD alone, about three times as hard and from another seed. In rev-vdW-DF2 its top was over 0.1 eV lower (about 14% of a typical barrier) in 24, and that much higher in 11. Only 10 of the lower ones were converged saddles that lead to the products, and those were at most 0.5 eV lower.", "As a test of the program alone, VASP made r²SCAN+rVV10 single points on the same structures for 1099 steps of smaller fragments without spin. Its barriers differed from our DFT code's by a mean 0.004 eV (0.6% of their mean size), and by at most 0.03."], "outcome": "The top is a saddle that was converged on DFT's forces, with a negative curvature along its mode. DFT relaxations from its two sides gave the structures before and after it. Those could stop at 0.05 eV/Å, so either may be a shelf and no true minimum.", "top_above_the_reactants_eV": {"rev-vdW-DF2": 2.04, "r²SCAN+rVV10": 2.08, "optB88-vdW": 2.13, "RPBE": 2.12, "range": "0.09 eV, 4% of their mean size (0.09 eV without RPBE)"}, "reaction_energy_eV": {"rev-vdW-DF2": 1.46, "r²SCAN+rVV10": 1.53, "optB88-vdW": 1.52, "RPBE": 1.38, "range": "0.15 eV, 10% of their mean size (0.07 eV without RPBE)", "signs": "agree"}, "rates": {"about": "By transition-state theory, at kT/h over the highest in free energy of the top and the two sides, with no tunnelling, diffusion or count of equivalent paths. Where two fragments meet, a constant is per site, and is to be multiplied by both coverages. The adsorbate's atoms vibrate harmonically on a rigid slab, with imaginary modes and those under 50 cm⁻¹ raised to that, which understates the entropy of what is loosely bound.", "°C": [200, 300, 400], "forward": {"rev-vdW-DF2_zero_point_change_to_the_top_eV": -0.16, "rev-vdW-DF2_prefactor_over_the_top_at_300_°C_per_s": "9.9e+12", "log10_rate_constant_per_s": {"rev-vdW-DF2": [-7.1, -3.6, -1.0], "r²SCAN+rVV10": [-7.5, -3.9, -1.3], "optB88-vdW": [-8.0, -4.3, -1.7], "RPBE": [-8.0, -4.3, -1.6], "range": [0.9, 0.7, 0.7], "range_without_RPBE": [0.9, 0.7, 0.7]}}, "backward": {"rev-vdW-DF2_zero_point_change_to_the_top_eV": -0.1, "rev-vdW-DF2_prefactor_over_the_top_at_300_°C_per_s": "2.2e+12", "log10_rate_constant_per_s": {"rev-vdW-DF2": [7.3, 8.2, 8.8], "r²SCAN+rVV10": [7.6, 8.4, 9.0], "optB88-vdW": [7.0, 7.9, 8.6], "RPBE": [5.6, 6.7, 7.6], "range": [2.0, 1.7, 1.4], "range_without_RPBE": [0.6, 0.5, 0.4]}}}, "in_rev-vdW-DF2": {"apart": {"CCCCHO*": "C to 3 Mo (×2); C to 2 Mo (×2); O to 2 Mo", "O*": "O to 3 Mo", "CCCCO*": "C to 3 Mo (×4); O to 1 Mo", "OH*": "O to 3 Mo"}, "along_the_path": {"before": {"eV_against_the_top_on_the_structures_mesh": -1.9, "parting_C4–H5_Å": 1.1, "forming_H5–O7_Å": 2.67, "bonded": "C to 3 Mo (×2); C to 2 Mo; C to 1 Mo; O to 2 Mo; O to 3 Mo"}, "top": {"eV_against_the_top_on_the_structures_mesh": 0.0, "parting_C4–H5_Å": 1.65, "forming_H5–O7_Å": 1.11, "bonded": "C to 3 Mo (×3); C to 2 Mo; O to 2 Mo; O to 3 Mo"}, "after": {"eV_against_the_top_on_the_structures_mesh": -0.36, "parting_C4–H5_Å": 3.05, "forming_H5–O7_Å": 0.97, "bonded": "C to 3 Mo (×4); O to 2 Mo; O to 3 Mo"}}, "at_the_top": {"bonds_to_the_slab_Å": {"C1–Mo(s)": [2.01, 2.17, 2.25], "C2–Mo(s)": [2.26, 2.27, 2.33], "C3–Mo(s)": [2.25, 2.26, 2.68], "C4–Mo(s)": [2.29, 2.54], "O6–Mo(s)": [2.12, 2.2], "O7–Mo(s)": [2.13, 2.15, 2.25]}, "own_bonds_Å": {"C1–C2": 1.38, "C2–C3": 1.41, "C3–C4": 1.42, "C4–O6": 1.38, "H5–O7": 1.11}, "bader_charge_e": -3.15, "bader_charges_e": {"C1": -0.72, "C2": -0.45, "C3": -0.41, "C4": 0.15, "H5": 0.52, "O6": -1.07, "O7": -1.16}, "work_function_eV": {"clean": 4.84, "with_it": 5.0}, "d_band_centre_of_the_bonded_atoms_when_clean_eV": -0.21, "largest_move_of_a_slab_atom_Å": 0.18, "wavenumbers_cm-1": "712i 200 238 287 304 332 353 385 408 430 441 496 520 564 594 866 1006 1108 1250 1402 1493", "structure_Å": "C1 0.00 0.00 1.36; C2 1.04 -0.88 1.58; C3 1.09 -2.28 1.74; C4 2.25 -3.09 1.89; H5 3.90 -3.09 1.97; O6 2.06 -4.45 1.76; O7 4.81 -3.38 1.42; Mo(s) -1.30 0.85 0.09; Mo(s) -0.40 -1.83 0.13; Mo(s) 1.53 0.80 0.05; Mo(s) 2.49 -1.74 0.05; Mo(s) 0.62 -4.34 0.10; Mo(s) 3.37 -4.48 0.09; Mo(s) 6.12 -4.40 0.06; Mo(s) 5.14 -1.78 0.05"}}, "run_times": ["a search for a fragment's poses with the learned potential PET-MAD (70 atoms): 436 s on 16 vCPUs (AMD EPYC).", "a search for a step's saddles with the learned potential PET-MAD (71 atoms): 527 s on 16 vCPUs (AMD EPYC).", "rev-vdW-DF2 search for a saddle and its ends in our DFT code, with the learned potential PET-MAD choosing the steps (71 atoms): 658 s on 16 vCPUs (AMD EPYC).", "rev-vdW-DF2 relaxation of a slab in our DFT code (64 atoms): 29 s on 16 vCPUs (AMD EPYC).", "rev-vdW-DF2 single point on a slab in our DFT code, with a search for lower electronic states, 3 runs (64 to 71 atoms): 20 to 478 s each on 16 vCPUs (AMD EPYC).", "r²SCAN+rVV10 single point on a slab in our DFT code, with a search for lower electronic states, 2 runs (64 to 71 atoms): 166 to 252 s each on 16 vCPUs (AMD EPYC).", "optB88-vdW single point on a slab in our DFT code, with a search for lower electronic states, 2 runs (64 to 71 atoms): 41 to 83 s each on 16 vCPUs (AMD EPYC).", "RPBE single point on a slab in our DFT code, with a search for lower electronic states, 2 runs (64 to 71 atoms): 45 to 70 s each on 16 vCPUs (AMD EPYC).", "searches for saddles and their ends with a learned potential, and not DFT (71 atoms): 6 s on one shared H100.", "rev-vdW-DF2 force constants of an adsorbate by finite differences in our DFT code, 2 runs (71 atoms): 404 to 578 s each on 16 vCPUs (AMD EPYC)."]}